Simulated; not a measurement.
{"series": "Permittivity and gap: perovskite SrTiO₃ with n times 1 Y for Ti and 1 F for O, in the lowest arrangement found, stress-free", "what_changes": "the share", "about": "These values are gathered from the members' own records, and the series may have further members that aren't given here. A pair of members is compared in the methods that have both. The methods disagree on it if two put it in opposite orders, each by more than any stated margin, and it's otherwise too close to tell if one is within that margin. Signs are counted likewise. A percentage is null where the mean size is within the margin. Agreement between methods doesn't show that they're right.", "quantities": [{"quantity": "1000 over the mean static permittivity", "methods_and_checks": [{"for": ["n = 0"], "about": "DFT in VASP at 0 K, in small ordered cells, from structures that the learned potential PET-MAD proposed. Each functional has its own relaxations. A ferroelectric cell's permittivity is that of one frozen domain. So a dopant or strain that makes it more polar can lower it here, and yet raise it at room temperature, by bringing the Curie point nearer. No such permittivity has a check against measurements. Of the checks against measurements that bear on such cells, r²SCAN+rVV10 passed 2 and missed 2, as the members' records say. Undoped SrTiO₃ is slightly ferroelectric here in r²SCAN+rVV10 and PBEsol, but not in the LDA, so a change that undoes this can raise its permittivity. The real crystal isn't polar even when cold, because of its ions' quantum motion, which is left out here."}, {"for": ["n = 1 in 8 formula units, Sr₈Ti₇YO₂₃F", "n = 1 in 4 formula units, Sr₄Ti₃YO₁₁F"], "about": "DFT in VASP at 0 K, in small ordered cells, from structures that the learned potential PET-MAD proposed. Each functional has its own relaxations. A ferroelectric cell's permittivity is that of one frozen domain. So a dopant or strain that makes it more polar can lower it here, and yet raise it at room temperature, by bringing the Curie point nearer. No such permittivity has a check against measurements. Of the checks against measurements that bear on such cells, r²SCAN+rVV10 passed 2 and missed 3, as the members' records say. It missed the check of changes with doping and alloying. A doped cell is one arrangement in one shape of cell, either of which can decide the sign of a change. Undoped SrTiO₃ is slightly ferroelectric here in r²SCAN+rVV10 and PBEsol, but not in the LDA, so a change that undoes this can raise its permittivity. The real crystal isn't polar even when cold, because of its ions' quantum motion, which is left out here."}], "members": [{"member": "n = 0", "note": "By formal charges, its ions' shifts give a polarisation in µC/cm² of 8.6 in r²SCAN+rVV10, 13.5 in PBEsol and 0 in the LDA. Its own record lists a doubt.", "r²SCAN+rVV10": 1.5, "PBEsol": 3.1, "LDA": 1.5}, {"member": "n = 1 in 8 formula units, Sr₈Ti₇YO₂₃F", "note": "By formal charges, its ions' shifts give a polarisation in µC/cm² of 19.2 in r²SCAN+rVV10, 21.5 in PBEsol and 18.3 in the LDA. Its own record lists a doubt.", "r²SCAN+rVV10": 16.4, "PBEsol": 17.6, "LDA": 15.9}, {"member": "n = 1 in 4 formula units, Sr₄Ti₃YO₁₁F", "note": "By formal charges, its ions' shifts give a polarisation in µC/cm² of 12.6 in r²SCAN+rVV10, 14.2 in PBEsol and 11.9 in the LDA. Its own record lists a doubt.", "r²SCAN+rVV10": 16.7, "PBEsol": 20.6, "LDA": 18.2}], "agreement": {"margin": 0.4, "all methods": {"on_each_member's_sign": {"agree": 3, "disagree": 0}, "on_each_pair's_order": {"agree": 2, "disagree": 0, "too_close_to_tell": 1}}, "PBEsol against r²SCAN+rVV10": {"on_each_member's_sign": {"agree": 3, "disagree": 0}, "on_each_pair's_order": {"agree": 2, "disagree": 0, "too_close_to_tell": 1}, "mean_difference": 2.23, "mean_absolute_difference_as_percent_of_the_mean_size": 19.4, "mean_absolute_difference_in_changes_between_members_as_percent_of_their_mean_size": 17.8}, "LDA against r²SCAN+rVV10": {"on_each_member's_sign": {"agree": 3, "disagree": 0}, "on_each_pair's_order": {"agree": 2, "disagree": 0, "too_close_to_tell": 1}, "mean_difference": 0.333, "mean_absolute_difference_as_percent_of_the_mean_size": 5.8, "mean_absolute_difference_in_changes_between_members_as_percent_of_their_mean_size": 13.2}}}, {"quantity": "the permittivity between fields of ±1 MV/cm along the most polarisable axis", "methods_and_checks": [{"for": ["n = 0"], "about": "DFT in VASP at 0 K, in small ordered cells, from structures that the learned potential PET-MAD proposed. Each functional has its own relaxations. Of the checks against measurements that bear on such cells, r²SCAN+rVV10 passed none and missed 1, as the members' records say."}, {"for": ["n = 1 in 8 formula units, Sr₈Ti₇YO₂₃F", "n = 1 in 4 formula units, Sr₄Ti₃YO₁₁F"], "about": "DFT in VASP at 0 K, in small ordered cells, from structures that the learned potential PET-MAD proposed. Each functional has its own relaxations. Of the checks against measurements that bear on such cells, r²SCAN+rVV10 passed none and missed 1, as the members' records say. A doped cell is one arrangement in one shape of cell, either of which can decide the sign of a change."}], "members": [{"member": "n = 0", "note": "The field switches it in r²SCAN+rVV10 and PBEsol. Its own record lists a doubt.", "r²SCAN+rVV10": 239.0, "PBEsol": 267.0, "LDA": 195.0}, {"member": "n = 1 in 8 formula units, Sr₈Ti₇YO₂₃F", "note": "The field switches it in r²SCAN+rVV10. Its own record lists a doubt.", "r²SCAN+rVV10": 199.0, "PBEsol": 199.0, "LDA": 170.0}, {"member": "n = 1 in 4 formula units, Sr₄Ti₃YO₁₁F", "note": "Its own record lists a doubt.", "r²SCAN+rVV10": 104.0, "PBEsol": 106.0, "LDA": 96.8}], "agreement": {"margin": 5.8, "all methods": {"on_each_member's_sign": {"agree": 3, "disagree": 0}, "on_each_pair's_order": {"agree": 3, "disagree": 0}}, "PBEsol against r²SCAN+rVV10": {"on_each_member's_sign": {"agree": 3, "disagree": 0}, "on_each_pair's_order": {"agree": 3, "disagree": 0}, "mean_difference": 10.0, "mean_absolute_difference_as_percent_of_the_mean_size": 5.5, "mean_absolute_difference_in_changes_between_members_as_percent_of_their_mean_size": 20.7}, "LDA against r²SCAN+rVV10": {"on_each_member's_sign": {"agree": 3, "disagree": 0}, "on_each_pair's_order": {"agree": 3, "disagree": 0}, "mean_difference": -26.7, "mean_absolute_difference_as_percent_of_the_mean_size": 14.8, "mean_absolute_difference_in_changes_between_members_as_percent_of_their_mean_size": 27.3}}}, {"quantity": "the gap, in eV", "methods_and_checks": [{"for": ["n = 0"], "about": "DFT in VASP at 0 K, in small ordered cells, from structures that the learned potential PET-MAD proposed. Each functional has its own relaxations, but for the hybrids and any G₀W₀, which are on the r²SCAN+rVV10 structures. Of the checks against measurements that bear on such cells, HSE06 passed 1 and missed none, as the members' records say."}, {"for": ["n = 1 in 8 formula units, Sr₈Ti₇YO₂₃F", "n = 1 in 4 formula units, Sr₄Ti₃YO₁₁F"], "about": "DFT in VASP at 0 K, in small ordered cells, from structures that the learned potential PET-MAD proposed. Each functional has its own relaxations, but for the hybrids and any G₀W₀, which are on the r²SCAN+rVV10 structures. Of the checks against measurements that bear on such cells, HSE06 passed 1 and missed none, as the members' records say. A doped cell is one arrangement in one shape of cell, either of which can decide the sign of a change."}], "members": [{"member": "n = 0", "note": "Its own record lists a doubt.", "r²SCAN+rVV10": 2.38, "PBEsol": 2.12, "LDA": 1.98, "HSE06": 3.49, "dielectric-dependent hybrid": 3.42}, {"member": "n = 1 in 8 formula units, Sr₈Ti₇YO₂₃F", "note": "Its own record lists a doubt.", "r²SCAN+rVV10": 2.64, "PBEsol": 2.31, "LDA": 2.2, "HSE06": 3.79, "dielectric-dependent hybrid": 3.95}, {"member": "n = 1 in 4 formula units, Sr₄Ti₃YO₁₁F", "note": "Its own record lists a doubt.", "r²SCAN+rVV10": 2.67, "PBEsol": 2.38, "LDA": 2.23, "HSE06": 3.82, "dielectric-dependent hybrid": 4.14}], "agreement": {"margin": 0.02, "all methods": {"on_each_member's_sign": {"agree": 3, "disagree": 0}, "on_each_pair's_order": {"agree": 3, "disagree": 0}}, "PBEsol against r²SCAN+rVV10": {"on_each_member's_sign": {"agree": 3, "disagree": 0}, "on_each_pair's_order": {"agree": 3, "disagree": 0}, "mean_difference": -0.293, "mean_absolute_difference_as_percent_of_the_mean_size": 11.4, "mean_absolute_difference_in_changes_between_members_as_percent_of_their_mean_size": 24.1}, "LDA against r²SCAN+rVV10": {"on_each_member's_sign": {"agree": 3, "disagree": 0}, "on_each_pair's_order": {"agree": 3, "disagree": 0}, "mean_difference": -0.427, "mean_absolute_difference_as_percent_of_the_mean_size": 16.6, "mean_absolute_difference_in_changes_between_members_as_percent_of_their_mean_size": 13.8}, "HSE06 against r²SCAN+rVV10": {"on_each_member's_sign": {"agree": 3, "disagree": 0}, "on_each_pair's_order": {"agree": 3, "disagree": 0}, "mean_difference": 1.14, "mean_absolute_difference_as_percent_of_the_mean_size": 44.3, "mean_absolute_difference_in_changes_between_members_as_percent_of_their_mean_size": 13.8}, "dielectric-dependent hybrid against r²SCAN+rVV10": {"on_each_member's_sign": {"agree": 3, "disagree": 0}, "on_each_pair's_order": {"agree": 3, "disagree": 0}, "mean_difference": 1.27, "mean_absolute_difference_as_percent_of_the_mean_size": 49.7, "mean_absolute_difference_in_changes_between_members_as_percent_of_their_mean_size": 148.3}}}]}